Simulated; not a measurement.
{"series": "recombinative desorption, as the cover of the other sites changes (reaction: Cl* + H* → HCl(g); crystal: Si; face: (001)-2×1; a guest atom: with one Sn atom just under the site; at neighbouring atoms of two dimers in one row (Si–Cl and Si–H))", "what_changes": "the cover of the other sites", "about": "These values are gathered from the members' own records, and the series may have further members that aren't given here. A pair of members is compared in the methods that have both. The methods disagree on it if two put it in opposite orders, each by more than any stated margin, and it's otherwise too close to tell if one is within that margin. Signs are counted likewise. A percentage is null where the mean size is within the margin. Agreement between methods doesn't show that they're right.", "quantities": [{"quantity": "the reaction energy, in eV", "methods_and_checks": ["Plane-wave PAW DFT on slabs in the DFT code, with no zero-point terms. A learned potential proposed the structures, r²SCAN+rVV10 converged them, and any other method is a single point on those. This sort of step missed our check against measurements. Against 6 measured barriers to the desorption of H₂ from Si, Ge and diamond, and of HCl and HBr from Ge, with zero-point terms added and the lowest of our mechanisms for each, r²SCAN+rVV10 was off by 0.33 eV on average (15% of their mean size), and too high in 4. On the same structures the error was 0.34 eV (15%) in HSE06-D3(BJ), 0.43 eV (19%) in rev-vdW-DF2, 0.49 eV (21%) in RPBE. Of 8 differences over 0.3 eV between those cases, r²SCAN+rVV10 had the right sign in 8, and was off by 0.63 eV (39%) on average. Most of the references rest on desorption peaks with an assumed prefactor, and are uncertain by about 15%. The largest misses, on diamond, are each for one mechanism. RPBE has no dispersion term, so can put a state that dispersion binds, as it does a large adsorbed molecule, far too high. The methods' agreement is therefore also counted without it."], "members": [{"member": "H", "note": "Its own record lists a doubt.", "r²SCAN+rVV10": 3.14, "HSE06-D3(BJ)": 3.14, "rev-vdW-DF2": 3.08, "RPBE": 2.74}, {"member": "none", "r²SCAN+rVV10": 2.65, "HSE06-D3(BJ)": 2.53, "rev-vdW-DF2": 2.19, "RPBE": 1.86}], "agreement": {"margin": 0.03, "all methods but RPBE": {"on_each_member's_sign": {"agree": 2, "disagree": 0}, "on_each_pair's_order": {"agree": 1, "disagree": 0}}, "all methods": {"on_each_member's_sign": {"agree": 2, "disagree": 0}, "on_each_pair's_order": {"agree": 1, "disagree": 0}}, "HSE06-D3(BJ) against r²SCAN+rVV10": {"on_each_member's_sign": {"agree": 2, "disagree": 0}, "on_each_pair's_order": {"agree": 1, "disagree": 0}, "mean_difference": -0.06, "mean_absolute_difference_as_percent_of_the_mean_size": 2.1, "mean_absolute_difference_in_changes_between_members_as_percent_of_their_mean_size": 24.5}, "rev-vdW-DF2 against r²SCAN+rVV10": {"on_each_member's_sign": {"agree": 2, "disagree": 0}, "on_each_pair's_order": {"agree": 1, "disagree": 0}, "mean_difference": -0.26, "mean_absolute_difference_as_percent_of_the_mean_size": 9.0, "mean_absolute_difference_in_changes_between_members_as_percent_of_their_mean_size": 81.6}, "RPBE against r²SCAN+rVV10": {"on_each_member's_sign": {"agree": 2, "disagree": 0}, "on_each_pair's_order": {"agree": 1, "disagree": 0}, "mean_difference": -0.595, "mean_absolute_difference_as_percent_of_the_mean_size": 20.6, "mean_absolute_difference_in_changes_between_members_as_percent_of_their_mean_size": 79.6}}}]}